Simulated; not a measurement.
{"formula": "MgIn2SnAs4", "space_group": "I-42m", "property": "piezoelectric response", "method": {"name": "r²SCAN+rVV10, from the Berry phases and stresses of strained cells, the Born charges and the vibrations at Γ, at 0 K, with the response to a field in r²SCAN", "program": "dft", "known_error": "In our tests of r²SCAN on three crystals like wurtzite, d₃₃ was 2 to 20% from the measured one, and a soft crystal's coefficients, or those whose electrons' and atoms' parts largely cancel, can be much further off."}, "notes": ["The coefficients are the independent ones of one domain, in Voigt's notation, with x along a and y in the plane of a and b. e is for a held strain, and d for a free crystal.", "The values leave out spin–orbit coupling."], "caution": "Some of these results are doubtful; see the notes after them.", "values": {"largest_longitudinal_e_C_per_m2": 0.01, "largest_longitudinal_d_pC_per_N": 0.1, "largest_shear_d_pC_per_N": 0.3, "size_of_hydrostatic_d_pC_per_N": 0.0, "largest_longitudinal_g_mV_m_per_N": 1.2, "largest_thickness_coupling_k2_percent": 0.0, "largest_shear_thickness_coupling_k2_percent": 0.0, "largest_clamped_film_e31f_C_per_m2": 0.01, "largest_harvesting_figure_GPa": 0.0, "e_C_per_m2": {"e14": 0.01, "e36": 0.0}, "d_pC_per_N": {"d14": 0.3, "d36": 0.1}, "elastic_constants_GPa": {"C11": 80.4, "C12": 46.3, "C13": 46.6, "C33": 79.0, "C44": 36.3, "C66": 35.1}}, "structure": {"cell": {"a": 6.076, "c": 12.018}, "sites": [["Mg", "2a", 0, 0, 0], ["In", "4d", 0, 0.5, 0.25], ["Sn", "2b", 0, 0, 0.5], ["As", "8i", 0.2493, 0.2493, 0.1229]], "relaxed_in": "r²SCAN+rVV10", "starting_structure": "a calculated one, made by putting other elements into a structure from the Materials Project or the Crystallography Open Database and relaxing it with the learned potential PET-OMat"}, "ground_state": {"method": "r²SCAN+rVV10", "program": "dft", "energy_above_hull_meV_per_atom": 0, "magnetic_order": "none"}, "notes_on_the_results": {"notes": ["The longitudinal e is largest in size along (x, y, z) = (0.58, 0.58, 0.58), at +0.01 C/m². Of that, −0.78 comes from the electrons with the atoms held, and +0.79 from the atoms' shifts.", "A plate's most nearly longitudinal thickness vibration has a coupling k² of under 0.1%, however the plate is cut. A shear thickness vibration's k² is under 0.1% in any cut.", "In a film that its substrate holds in the plane, the transverse coefficient e₃₁,f, which is the charge on its faces for a stretch in the plane, is up to 0.01 C/m² in size, with the film's normal along a. The harvesting figure e₃₁,f²/ε is under 0.1 GPa.", "In size, the largest longitudinal d is 0.1 pC/N, along (x, y, z) = (0.58, 0.58, 0.58). The largest voltage coefficient g of a plate with electrodes on its faces, which is d over the free crystal's permittivity, both along its normal, is 1.2 mV m/N, along (x, y, z) = (0.58, 0.58, 0.57). The largest shear coefficient of any cut is 0.3 pC/N in size, with the field along a, and the shear in the plane normal to the field. The crystal isn't polar, so an equal pressure on all sides gives no polarisation.", "No total e here reaches 0.1 C/m², and two programs' values can differ by 0.02 C/m², so e and the figures that follow from it are rough.", "The remaining notes are on the crystal's structure and ground state.", "At its size, the gap in r²SCAN+rVV10 is typically 20 to 40% too narrow, by our tests, and can be under half the real one."]}, "run_times": {"this_property": ["r²SCAN+rVV10 finite-difference Γ-point phonons with their ground state (8 atoms, 200 k-points): 2.0 min on 16 vCPUs (AMD EPYC).", "r²SCAN DFPT permittivity and Born charges with their ground state (8 atoms, 200 k-points, 4,320-point k-mesh for the field's response in a reduced basis): 40 min on 32 vCPUs (Intel Xeon).", "r²SCAN+rVV10 single point with Berry-phase polarisation (8 atoms, 8×8×8 k-mesh): 2.2 min on 4 vCPUs (Intel Xeon).", "r²SCAN+rVV10 single point with Berry-phase polarisation, 4 runs (8 atoms, 8×8×8 k-mesh): 46 to 92 s each on 16 vCPUs, summing to 4.1 min.", "Together these used 23 vCPU-hours."]}}